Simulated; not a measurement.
{"formula": "Np2H2SeS", "space_group": "P-3m1", "property": "magnetic ordering temperature, exchange couplings and magnons", "method": {"name": "r²SCAN linear response, with a classical Monte Carlo", "program": "The DFT code and UppASD 6.0.2", "known_error": "Our tests had too few crystals with such spins to give its error."}, "notes": ["The spins are turned slightly, with all the electrons free to relax, and the energy is mapped on E = −Σ J e·e over pairs of unit vectors, so a positive J favours parallel spins.", "The response is on a k-mesh of 225 points, with 132 empty bands and a smearing of 0.05 eV.", "The Curie–Weiss temperature is much rougher than an ordering temperature, and can have the wrong sign where couplings compete.", "With the same couplings, quantum spins S would have mean-field and Curie–Weiss temperatures (S + 1)/S times as large as these classical ones.", "The remaining notes are on the crystal's structure and ground state.", "A partly filled 5f shell has several states in r²SCAN, and a calculation can end in one that is up to 0.1 eV per atom above the lowest, with another gap and another ranking of the magnetic orders.", "The ground state's moments on neptunium are the spins alone, without the orbital moments that spin–orbit coupling brings. The real moments on neptunium, and their order, may be quite different, or they may vanish.", "r²SCAN puts the filled 5f levels of neptunium too high and the empty ones too low, so the real gap may be much wider than r²SCAN's.", "The ground state's two gaps alone don't show whether spin–orbit coupling has inverted the bands.", "With spin–orbit coupling a gap in r²SCAN is usually too narrow, unless the bands are inverted, so it needn't be nearer the real one than the gap without.", "r²SCAN can choose the wrong magnetic order, or give one to a crystal that really has none."], "caution": "Some of these results are doubtful; see the notes after them.", "structure": {"cell": {"a": 3.946, "c": 7.704}, "sites": [["Np", "2d", "1/3", "2/3", 0.2616], ["H", "2d", "1/3", "2/3", 0.739], ["Se", "1a", 0, 0, 0], ["S", "1b", 0, 0, 0.5]], "relaxed_in": "r²SCAN", "starting_structure": "a calculated one from the Alexandria database"}, "values": {"neel_temperature_K": null}, "ground_state": {"method": "r²SCAN", "program": "dft", "energy_above_hull_meV_per_atom": 0, "magnetic_order": "antiferromagnetic"}, "notes_on_the_results": {"notes": ["Because of the f moments of Np, none of the figures below is given as a value.", "In this calculation it is an insulator, with a gap of 0.37 eV. That is judged on a k-mesh, between whose points so narrow a gap may close. Its spins are Np 3.97 μB, with what they induce around them. Spin–orbit coupling is left out, and the functional describes the f moments of Np badly, so what follows may be far from the truth.", "The chief couplings in meV, each with the first atom's number of such neighbours and how their spins lie: Np–Np +1.63 (6 at 3.95 Å, parallel), −5.97 (3 at 4.32 Å, opposed), +0.98 (3 at 4.63 Å, parallel), −3.48 (3 at 5.85 Å, opposed), +0.25 (3 at 6.08 Å, parallel), +0.21 (6 at 7.06 Å, opposed).", "All of one atom's couplings add up to: Np +40.2 meV. In such a sum each counts as positive where it favours this order. The model fades them out between 7 and 14 Å, and each sum is of the faded ones, though the chief couplings are given whole. In the model, parallel spins lie 26 meV per spin above this order, with the structure held.", "In the model this order is stable against every small turn, so no spiral, canting or other order lies lower.", "In a classical Monte Carlo (UppASD) it orders at 115 K, against 156 K in mean field. The Curie–Weiss temperature is −45 K for these classical spins.", "Magnons, by UppASD's linear spin-wave theory without anisotropy: their band is 23 meV wide, and long waves travel at 6.1 km/s in the fastest direction and 4.3 in the slowest.", "In our tests this response put near neighbours' couplings up to about 4 meV too far in favour of the order that it started from. With couplings as weak as these, that can decide whether the order is stable, and raise its temperature and its magnons' energies and speeds."]}, "run_times": {"this_property": ["r²SCAN single point (12 atoms, 98 k-points, spin-polarised, light settings): 30 s on 4 vCPUs (Intel Xeon).", "r²SCAN single point with exchange couplings (12 atoms, 225 k-points, spin-polarised): 4.8 min on 16 vCPUs (Intel Xeon).", "UppASD, classical Heisenberg Monte Carlo temperature scan with the model's ground state and spin waves (4 spins and 424 couplings per cell, supercells of some thousands of spins): 44 s on 16 vCPUs (AMD EPYC).", "Together these used 90 vCPU-minutes."]}}